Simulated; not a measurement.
{"material": "amorphous Zn₂₈In₂₅Sn₂₅Hf₂₂ oxide", "family": "amorphous oxide semiconductors", "design": {"base": "Sn", "second": "Hf", "second_percent": 22, "third": "Zn", "third_percent": 28, "fourth": "In", "fourth_percent": 25}, "nominal_atomic_percent": {"Hf": 8.48, "In": 9.63, "O": 61.46, "Sn": 9.63, "Zn": 10.79}, "method": "One cell of this glass, which learned potentials quenched from the melt and DFT then relaxed. One cell's values scatter about the glass's. Springs kept the hot anions from pairing. So fast a quench leaves more disorder than a real glass has, and the composition may really crystallise or unmix. VASP then calculated the cells in r²SCAN+rVV10 at one k-point, without spin. A cell counts as relaxed if no force is over 0.15 eV/Å. A learned potential proposes how the ions follow a strain or a field, and directions in which it slides are pinned. That can leave one cell's modulus a fifth too high. The moduli are Voigt's averages, an upper bound. Neighbours are counted within 1.32 times the cation's usual distance to its three nearest anions, and their means are over the cations. The mean bond length averages each kind of bond's median. The formation energy is from the elements' crystals and molecules, whose runs had their own cutoff and k-meshes, with no correction. The electrons' responses are plain r²SCAN's. ε∞ is from our DFT code, by perturbation theory on a 3×3×3 mesh, with the cells as VASP had relaxed them. The ions' part of κ is VASP's, with Born charges from a finite field at one k-point. The spectrum is VASP's, of independent electrons on a 3×3×3 mesh, with the empty bands raised by HSE06's shift. Tauc's line is fitted where α is 30,000 to 200,000 per cm, and no gap is given where it ends well below the cells' lowest transitions. The index is at 633 nm, from our DFT code's ε∞, with that spectrum's dispersion.", "check_against_measurements": {"summary": "Against measurements on dense films and bulk glasses of oxides and oxynitrides, this method's mean error, and its root-mean-square error in a change, were: density 1% low and 5% (45 cases); Young's modulus 18% low and 21% (29 cases); index 1% high and 3% (34 cases); dielectric constant κ 3% low and 37% (76 cases); Tauc gap 13% low and 23% (31 cases, and 1 with no value). Over amorphous materials of all sorts, they were 1% high and 2% for 50 bond lengths, and 1% high and 13% for 53 coordination numbers. No formation energy or thermal conductivity was compared. Those cases had ε∞ from VASP's finite field at one k-point, so the index and κ with our DFT code's ε∞ haven't been compared with measurements.", "properties": {"density": {"bar": "met", "least_change_taken_as_resolved": "12%"}, "Young's modulus": {"bar": "missed, with an error in a change of 21% (23% among films), against a bar of 11% and 64% for predicting no change", "least_change_taken_as_resolved": "26%"}, "refractive index": {"bar": "missed, with an error in a change of 4.1% among films, against a bar of 3.5% and 19% for predicting no change", "least_change_taken_as_resolved": "7%"}, "dielectric constant κ": {"bar": "missed, with an error in a change of 37% (45% among films), against a bar of 15% and 90% for predicting no change", "least_change_taken_as_resolved": "57%"}, "mean bond length": {"bar": "missed, with an error in a change of 2.7% among films, against a bar of 2% and 22% for predicting no change", "least_change_taken_as_resolved": "4%"}, "mean coordination number": {"bar": "missed, with an error in a change of 13% (15% among films), against a bar of 10% and 69% for predicting no change", "least_change_taken_as_resolved": "17%"}}}, "atoms_in_the_cell": {"Hf": 9, "In": 10, "O": 64, "Sn": 10, "Zn": 11}, "density_g_per_cm3": 7.119, "youngs_modulus_gpa": 118.42, "mean_coordination": 5.55, "mean_bond_length_angstrom": 2.095, "formation_energy_ev_per_atom": -2.23, "static_dielectric_constant": 15.16, "refractive_index": 2.083, "bulk_modulus_gpa": 126.218, "shear_modulus_gpa": 44.067, "electronic_dielectric_constant": 4.182, "hse06_gap_between_levels_at_gamma_ev": 3.216, "failures": [], "structure_from_the_learned_potential": {"cubic_cell_side_angstrom": 10.992, "positions_angstrom": {"Hf": [[9.96, 3.792, 10.427], [4.94, 0.124, 4.878], [7.362, 6.859, 8.12], [10.51, 8.852, 7.185], [6.197, 4.649, 1.904], [7.901, 0.142, 6.802], [7.473, 0.051, 2.951], [2.384, 9.028, 5.116], [1.697, 1.898, 4.428]], "In": [[4.392, 2.232, 2.512], [0.809, 5.662, 5.157], [4.808, 7.109, 10.886], [2.154, 9.402, 9.653], [7.415, 8.268, 1.417], [7.255, 8.421, 5.065], [1.872, 1.206, 0.119], [2.956, 4.191, 10.637], [2.759, 6.48, 7.672], [7.961, 5.308, 5.265]], "O": [[3.683, 7.714, 1.545], [0.721, 6.63, 7.092], [3.621, 2.192, 10.526], [9.367, 1.826, 10.341], [7.093, 0.591, 4.806], [3.841, 9.698, 3.864], [6.792, 9.122, 3.187], [8.74, 7.16, 4.215], [3.052, 1.768, 7.652], [10.098, 4.234, 1.622], [7.831, 3.871, 10.91], [9.918, 4.443, 5.255], [2.841, 10.319, 0.554], [5.407, 0.386, 2.748], [6.065, 2.677, 1.38], [3.575, 10.487, 6.273], [1.681, 4.031, 3.976], [2.328, 2.069, 2.197], [6.333, 8.71, 8.464], [9.391, 10.183, 3.268], [2.566, 6.858, 4.199], [2.789, 4.96, 6.16], [0.275, 8.428, 5.337], [9.462, 7.757, 1.684], [5.683, 9.049, 0.346], [7.759, 4.854, 7.719], [6.491, 6.497, 1.368], [5.429, 3.33, 8.601], [1.441, 0.023, 5.054], [6.475, 3.857, 5.335], [4.675, 4.333, 3.108], [7.888, 4.722, 3.111], [10.453, 10.978, 7.313], [0.957, 2.372, 6.29], [4.131, 10.464, 8.995], [0.911, 3.156, 0.072], [3.698, 7.847, 6.368], [8.192, 8.246, 10.373], [8.304, 10.657, 8.738], [10.947, 2.172, 3.279], [0.147, 6.428, 3.214], [10.945, 8.988, 9.337], [2.374, 4.807, 8.828], [4.788, 4.91, 0.277], [6.746, 6.817, 6.214], [10.123, 5.868, 10.239], [1.035, 7.905, 0.541], [10.433, 3.831, 8.494], [2.111, 5.197, 1.362], [5.968, 6.27, 9.374], [9.297, 7.325, 7.893], [1.614, 9.368, 7.324], [0.1, 0.108, 0.7], [5.98, 1.167, 7.193], [8.468, 1.757, 2.267], [1.257, 0.391, 9.249], [3.476, 7.82, 9.184], [3.74, 1.774, 4.536], [1.244, 8.907, 3.087], [8.774, 9.426, 6.12], [6.249, 0.934, 10.05], [8.495, 2.078, 6.857], [7.739, 10.729, 0.822], [6.03, 9.765, 6.121]], "Sn": [[10.275, 8.392, 3.607], [1.504, 0.45, 7.183], [6.931, 9.954, 10.002], [0.978, 3.71, 2.1], [6.759, 3.137, 7.1], [4.635, 1.446, 8.874], [7.591, 1.821, 0.329], [1.965, 7.03, 2.244], [10.158, 7.778, 10.706], [4.61, 9.184, 7.533]], "Zn": [[9.215, 3.259, 3.327], [10.129, 3.079, 6.73], [1.208, 9.738, 1.41], [10.464, 5.727, 8.233], [10.185, 0.224, 9.433], [10.207, 0.685, 2.233], [4.279, 9.626, 1.858], [9.35, 5.882, 2.433], [6.252, 4.475, 9.908], [2.396, 3.512, 7.366], [3.602, 5.093, 4.442]]}}, "structure_relaxed_by_dft": {"cubic_cell_side_angstrom": 10.986, "positions_angstrom": {"Hf": [[9.951, 3.794, 10.431], [4.948, 0.142, 4.901], [7.36, 6.852, 8.132], [10.504, 8.835, 7.179], [6.213, 4.641, 1.888], [7.918, 0.141, 6.795], [7.47, 0.055, 2.953], [2.387, 9.015, 5.105], [1.691, 1.895, 4.425]], "In": [[4.387, 2.237, 2.519], [0.811, 5.662, 5.146], [4.803, 7.105, 10.881], [2.148, 9.389, 9.654], [7.413, 8.27, 1.42], [7.242, 8.42, 5.066], [1.873, 1.209, 0.108], [2.95, 4.194, 10.635], [2.76, 6.483, 7.658], [7.962, 5.316, 5.257]], "O": [[3.677, 7.711, 1.538], [0.716, 6.633, 7.08], [3.619, 2.197, 10.509], [9.345, 1.834, 10.331], [7.102, 0.582, 4.818], [3.85, 9.701, 3.867], [6.778, 9.123, 3.185], [8.733, 7.161, 4.217], [3.052, 1.769, 7.649], [10.089, 4.227, 1.62], [7.817, 3.887, 10.936], [9.91, 4.427, 5.229], [2.837, 10.319, 0.548], [5.41, 0.397, 2.772], [6.052, 2.664, 1.373], [3.572, 10.475, 6.277], [1.68, 4.029, 3.976], [2.328, 2.059, 2.191], [6.333, 8.696, 8.461], [9.386, 10.181, 3.26], [2.564, 6.863, 4.197], [2.783, 4.958, 6.16], [0.279, 8.417, 5.328], [9.462, 7.767, 1.681], [5.672, 9.047, 0.348], [7.771, 4.844, 7.729], [6.49, 6.499, 1.358], [5.423, 3.329, 8.586], [1.439, 0.018, 5.056], [6.475, 3.866, 5.338], [4.693, 4.326, 3.112], [7.882, 4.725, 3.115], [10.444, 10.969, 7.302], [0.961, 2.37, 6.286], [4.146, 10.457, 9.0], [0.907, 3.152, 0.069], [3.702, 7.842, 6.355], [8.179, 8.233, 10.358], [8.295, 10.64, 8.731], [10.944, 2.159, 3.281], [0.142, 6.428, 3.208], [10.932, 8.991, 9.328], [2.362, 4.829, 8.834], [4.781, 4.902, 0.288], [6.744, 6.814, 6.223], [10.105, 5.862, 10.237], [1.032, 7.904, 0.527], [10.453, 3.811, 8.501], [2.103, 5.191, 1.369], [5.945, 6.26, 9.36], [9.296, 7.32, 7.891], [1.607, 9.353, 7.321], [0.093, 0.108, 0.679], [5.977, 1.166, 7.171], [8.464, 1.759, 2.273], [1.262, 0.389, 9.235], [3.484, 7.827, 9.165], [3.733, 1.778, 4.544], [1.248, 8.904, 3.084], [8.779, 9.416, 6.108], [6.253, 0.938, 10.031], [8.5, 2.077, 6.853], [7.73, 10.724, 0.823], [6.032, 9.765, 6.132]], "Sn": [[10.266, 8.393, 3.604], [1.51, 0.449, 7.174], [6.916, 9.948, 9.996], [0.974, 3.7, 2.1], [6.766, 3.135, 7.099], [4.634, 1.445, 8.865], [7.579, 1.821, 0.332], [1.959, 7.028, 2.236], [10.144, 7.776, 10.695], [4.608, 9.172, 7.536]], "Zn": [[9.215, 3.259, 3.353], [10.137, 3.075, 6.731], [1.201, 9.741, 1.411], [10.468, 5.71, 8.225], [10.182, 0.223, 9.428], [10.199, 0.687, 2.22], [4.28, 9.626, 1.865], [9.342, 5.881, 2.426], [6.234, 4.466, 9.904], [2.384, 3.517, 7.38], [3.61, 5.084, 4.442]]}}, "run_times": ["r²SCAN response to a field in our DFT code, 4 runs (101 to 104 atoms): 33 to 38 s each on one H100."]}